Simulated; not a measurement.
{"formula": "Rb2NaTlF6", "space_group": "Fm-3m", "property": "orbital make-up of the electronic states", "method": {"name": "r²SCAN, with Löwdin's projections of the states", "program": "our DFT code", "known_error": "In our tests on 61 crystals, our DFT code and VASP agreed within 0.05 eV on a centre and 1 point on a share nine times in ten, but another choice of orbitals often changes a share by 10 to 60% of itself, and typically moves a centre by 0.1 eV, or by 0.3 for an early metal's d and 0.7 for a metal's p."}, "notes": ["Our DFT code projects the states on free atoms' orbitals, made orthogonal by Löwdin's method, and our own script averages over energy, so counts and shares are approximate.", "A shell's centre is the mean energy of the middle 80% of its filled states, over all its element's atoms, and its marks are the means around their 10% and 90% points. Its count includes its share of the bonds, so a formally empty shell has one too.", "What a shell has below the lowest energy that is counted, as in the 2s bands of N, O and F, is left out, so its count can be short.", "Energies are from the valence-band top, and states are counted down to −12 eV, or −17 for Rb 4p and Tl 6s. A shell may have gaps between its marks, so its centre is a mean and needn't be a level. Weight in a distant band can pull a mark far out, and the centre too.", "The shares of the highest filled and the lowest empty state are means over any states that are degenerate with them. Those within 0.3 eV can differ, since a flatter band nearby can outweigh that state.", "The rest of the states lies in shells that aren't named, such as most elements' outer s, or in no orbital, as between the atoms. At the lowest empty state it is so large that the named shells are a poor description. Most metals' empty p shells aren't projected on, so their neighbours' counts and shares take in part of that weight.", "These states are calculated without spin–orbit coupling, which would split Rb 4p and Tl 6p.", "The remaining notes are on the crystal's structure and ground state.", "The gap of a halide in r²SCAN is typically 25 to 35% too narrow, by our tests."], "values": {"filled_shells": {"Rb 4p": {"electrons_per_atom": 6.0, "centre_eV": -7.09, "lower_mark_eV": -7.2, "upper_mark_eV": -7.0}, "Tl 6s": {"electrons_per_atom": 0.6, "centre_eV": -4.27, "lower_mark_eV": -4.4, "upper_mark_eV": -4.2}, "Tl 6p": {"electrons_per_atom": 0.6, "centre_eV": -2.18, "lower_mark_eV": -5.2, "upper_mark_eV": -1.4}, "F 2p": {"electrons_per_atom": 5.7, "centre_eV": -1.03, "lower_mark_eV": -2.6, "upper_mark_eV": -0.3}}, "shares_within_0.3_eV_of_the_valence_band_top_percent": {"F 2p": 90, "the rest": 10}, "shares_within_0.3_eV_of_the_conduction_band_bottom_percent": {"Tl 6s": 39, "F 2p": 25, "the rest": 36}, "shares_of_the_highest_filled_state_percent": {"F 2p": 90, "the rest": 10}, "shares_of_the_lowest_empty_state_percent": {"Tl 6s": 36, "F 2p": 22, "the rest": 42}}, "structure": {"cell": {"a": 8.793}, "sites": [["Rb", "8c", 0.25, 0.25, 0.25], ["Na", "4a", 0, 0, 0], ["Tl", "4b", 0.5, 0.5, 0.5], ["F", "24e", 0.2542, 0, 0]], "relaxed_in": "r²SCAN", "starting_structure": "a calculated one from the Materials Project"}, "ground_state": {"method": "r²SCAN", "program": "our DFT code", "energy_above_hull_meV_per_atom": 0, "magnetic_order": "none"}, "notes_on_the_results": {"notes": ["The highest energy at which Rb 4p holds most of the states is −6.97 eV, and the next band begins 2.45 eV above that."]}, "run_times": {"this_property": ["Our DFT code, r²SCAN single point with density of states (10 atoms, 5×5×5 k-mesh, 11×11×11 k-mesh for the density of states): 6 s on 16 vCPUs (Intel Xeon)."]}}